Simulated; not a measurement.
{"material": "amorphous Er₀.₅Ga₀.₅O₀.₉₁N₀.₃₉ on 4H-SiC", "family": "amorphous insulators on GaN and silicon carbide", "design": {"channel": "4H-SiC", "host": "Er", "guest": "Ga", "share": 0.5, "nitrogen": 0.3}, "what": "one periodic stack of amorphous Er₀.₅Ga₀.₅O₀.₉₁N₀.₃₉ and 4H-SiC(0001), with two interfaces", "formula": "Er24Ga24C120H24N22O51Si120", "method": "Quenched from the melt with the learned potential PET-MAD, and partly relaxed in r²SCAN (our DFT code) with the channel's inner planes held. The barriers use this stack's line-up, HSE06 edges for the channel, and dielectric-dependent PBE0 edges for the vibrating glass. The channel is two mirrored halves, whose backs are capped with hydrogen and face each other across a gap.", "check_against_measurements": {"summary": "Barriers for holes were compared with 18 photoemission values from three groups, mostly of simple oxides on GaN. A change of insulator within one group's values was 0.63 eV off, against 1.03 eV for predicting no change, but among the metal oxides alone it was hardly better than predicting no change. Barriers for electrons failed the same check (1.6 eV off, no better than no change), and oxynitrides, the interface's own dipole and the other properties are unchecked.", "properties": {"barrier for holes": {"bar": "missed, with an error in a change of 0.63 eV, where 0.5 was allowed and predicting no change gives 1.03", "least_change_taken_as_resolved": "0.65 eV"}}, "failed": {"barrier for electrons": "an error in a change of 1.63 eV, against a bar of 0.50 and 1.60 for predicting no change"}}, "known_limit": "Against 12 measured cases on GaN and SiC, ten of this method's conduction edges were within about 0.8 eV, as often high as low. MgO's was about 3 eV too low, and that of an oxide of Al and Ti 1.5 eV too high. So a change in the barrier for electrons between insulators was no better than predicting none. Where our DFT code holds a lanthanide's 4f shell in the core, it uses pslibrary's PAW files with an added f projector. That projector was set by agreement with VASP, so a repeat in VASP isn't wholly independent.", "caveats": ["The learned potential treated Er as Y. DFT has Er with its 4f shell in the core, so the edges leave out any 4f levels.", "By our own rule, a cell is partly crystallised if its cations' strongest Bragg peak is over half a perfect crystal's. Glassy ones have 0.15 to 0.4 of it, and some lie between.", "The hybrid's gaps of these glasses can miss those of real films by about 2 eV either way. Silica's is 9.9 eV against a measured 8.9 (Afanas'ev and Stesmans, 2000), and MgO's barriers on GaN are 2.3 eV for holes and 0.1 for electrons, against a measured 1.2 and 2.8 (Supardan and colleagues, 2019)."], "quench_ps": 13.8, "partly_crystallised": false, "strongest_bragg_peak_of_the_cations": 0.172, "barriers_ev": {"electrons": -0.316, "holes": 0.898}, "r2scan_gap_at_one_k_point_ev": 1.467, "largest_force_left_ev_angstrom": 0.065, "structure_from_learned_potential": {"lattice_angstrom": [[9.228, 5.328, 0.0], [-9.228, 5.328, 0.0], [0.0, 0.0, 46.994]], "sites_fractional": [["Si", 0.9989, 0.5013, 0.5845], ["Si", 0.1621, 0.833, 0.5841], ["Si", 0.9988, 0.0044, 0.5821], ["Si", 0.166, 0.3315, 0.5822], ["Si", 0.3329, 0.6661, 0.5828], ["Si", 0.3309, 0.1663, 0.5821], ["Si", 0.498, 0.5019, 0.5853], ["Si", 0.6728, 0.8423, 0.585], ["Si", 0.4913, 0.9932, 0.5844], ["Si", 0.6595, 0.334, 0.585], ["Si", 0.8281, 0.6674, 0.5762], ["Si", 0.8306, 0.1693, 0.5837], ["C", 0.1646, 0.6676, 0.5706], ["C", 0.329, 0.9974, 0.5698], ["C", 0.1658, 0.1658, 0.5684], ["C", 0.3325, 0.5009, 0.5696], ["C", 0.4998, 0.8334, 0.5703], ["C", 0.4972, 0.3352, 0.5702], ["C", 0.663, 0.6692, 0.5696], ["C", 0.8344, 0.0053, 0.5694], ["C", 0.6599, 0.1656, 0.5713], ["C", 0.8305, 0.4993, 0.5707], ["C", 0.9976, 0.8344, 0.5698], ["C", 0.998, 0.3358, 0.5701], ["Si", 0.1668, 0.6668, 0.53], ["Si", 0.333, 0.9992, 0.5297], ["Si", 0.1666, 0.1668, 0.529], ["Si", 0.3334, 0.5002, 0.5298], ["Si", 0.5002, 0.8337, 0.53], ["Si", 0.4993, 0.3336, 0.53], ["Si", 0.6651, 0.667, 0.5292], ["Si", 0.8333, 0.0013, 0.5296], ["Si", 0.6646, 0.1658, 0.5304], ["Si", 0.8327, 0.4989, 0.5293], ["Si", 0.0003, 0.8341, 0.5289], ["Si", 0.9998, 0.334, 0.5299], ["C", 0.1667, 0.5, 0.5163], ["C", 0.3333, 0.8333, 0.5163], ["C", 0.1667, 1.0, 0.5163], ["C", 0.3333, 0.3333, 0.5163], ["C", 0.5, 0.6667, 0.5163], ["C", 0.5, 0.1667, 0.5163], ["C", 0.6667, 0.5, 0.5163], ["C", 0.8333, 0.8333, 0.5163], ["C", 0.6667, 1.0, 0.5163], ["C", 0.8333, 0.3333, 0.5163], ["C", 0.0, 0.6667, 0.5163], ["C", 0.0, 0.1667, 0.5163], ["Si", 0.1667, 0.5, 0.476], ["Si", 0.3333, 0.8333, 0.476], ["Si", 0.1667, 1.0, 0.476], ["Si", 0.3333, 0.3333, 0.476], ["Si", 0.5, 0.6667, 0.476], ["Si", 0.5, 0.1667, 0.476], ["Si", 0.6667, 0.5, 0.476], ["Si", 0.8333, 0.8333, 0.476], ["Si", 0.6667, 1.0, 0.476], ["Si", 0.8333, 0.3333, 0.476], ["Si", 0.0, 0.6667, 0.476], ["Si", 0.0, 0.1667, 0.476], ["C", 0.1667, 0.6667, 0.4626], ["C", 0.3333, 0.0, 0.4626], ["C", 0.1667, 0.1667, 0.4626], ["C", 0.3333, 0.5, 0.4626], ["C", 0.5, 0.8333, 0.4626], ["C", 0.5, 0.3333, 0.4626], ["C", 0.6667, 0.6667, 0.4626], ["C", 0.8333, 0.0, 0.4626], ["C", 0.6667, 0.1667, 0.4626], ["C", 0.8333, 0.5, 0.4626], ["C", 0.0, 0.8333, 0.4626], ["C", 0.0, 0.3333, 0.4626], ["Si", 0.1667, 0.6667, 0.4224], ["Si", 0.3333, 0.0, 0.4224], ["Si", 0.1667, 0.1667, 0.4224], ["Si", 0.3333, 0.5, 0.4224], ["Si", 0.5, 0.8333, 0.4224], ["Si", 0.5, 0.3333, 0.4224], ["Si", 0.6667, 0.6667, 0.4224], ["Si", 0.8333, 0.0, 0.4224], ["Si", 0.6667, 0.1667, 0.4224], ["Si", 0.8333, 0.5, 0.4224], ["Si", 0.0, 0.8333, 0.4224], ["Si", 0.0, 0.3333, 0.4224], ["C", 1.0, 0.5, 0.4091], ["C", 0.1667, 0.8333, 0.4091], ["C", 0.0, 0.0, 0.4091], ["C", 0.1667, 0.3333, 0.4091], ["C", 0.3333, 0.6667, 0.4091], ["C", 0.3333, 0.1667, 0.4091], ["C", 0.5, 0.5, 0.4091], ["C", 0.6667, 0.8333, 0.4091], ["C", 0.5, 1.0, 0.4091], ["C", 0.6667, 0.3333, 0.4091], ["C", 0.8333, 0.6667, 0.4091], ["C", 0.8333, 0.1667, 0.4091], ["Si", 1.0, 0.5, 0.3688], ["Si", 0.1667, 0.8333, 0.3688], ["Si", 0.0, 0.0, 0.3688], ["Si", 0.1667, 0.3333, 0.3688], ["Si", 0.3333, 0.6667, 0.3688], ["Si", 0.3333, 0.1667, 0.3688], ["Si", 0.5, 0.5, 0.3688], ["Si", 0.6667, 0.8333, 0.3688], ["Si", 0.5, 1.0, 0.3688], ["Si", 0.6667, 0.3333, 0.3688], ["Si", 0.8333, 0.6667, 0.3688], ["Si", 0.8333, 0.1667, 0.3688], ["C", 0.1667, 0.6667, 0.3554], ["C", 0.3333, 0.0, 0.3554], ["C", 0.1667, 0.1667, 0.3554], ["C", 0.3333, 0.5, 0.3554], ["C", 0.5, 0.8333, 0.3554], ["C", 0.5, 0.3333, 0.3554], ["C", 0.6667, 0.6667, 0.3554], ["C", 0.8333, 0.0, 0.3554], ["C", 0.6667, 0.1667, 0.3554], ["C", 0.8333, 0.5, 0.3554], ["C", 0.0, 0.8333, 0.3554], ["C", 0.0, 0.3333, 0.3554], ["H", 0.1667, 0.6667, 0.3326], ["H", 0.3333, 0.0, 0.3326], ["H", 0.1667, 0.1667, 0.3326], ["H", 0.3333, 0.5, 0.3326], ["H", 0.5, 0.8333, 0.3326], ["H", 0.5, 0.3333, 0.3326], ["H", 0.6667, 0.6667, 0.3326], ["H", 0.8333, 0.0, 0.3326], ["H", 0.6667, 0.1667, 0.3326], ["H", 0.8333, 0.5, 0.3326], ["H", 0.0, 0.8333, 0.3326], ["H", 0.0, 0.3333, 0.3326], ["Si", 0.9982, 0.4956, 0.9996], ["Si", 0.1712, 0.8372, 0.999], ["Si", 0.9976, 0.0018, 0.9998], ["Si", 0.1685, 0.3318, 0.9996], ["Si", 0.3338, 0.6673, 0.0014], ["Si", 0.3368, 0.1686, 0.0005], ["Si", 0.5004, 0.5028, 0.9971], ["Si", 0.6704, 0.8331, 0.0016], ["Si", 0.5052, 0.0008, 0.9995], ["Si", 0.6642, 0.3325, 0.9984], ["Si", 0.8339, 0.6601, 0.0004], ["Si", 0.8321, 0.1687, 0.999], ["C", 0.1655, 0.6668, 0.0127], ["C", 0.3371, 0.0013, 0.0129], ["C", 0.1678, 0.166, 0.0129], ["C", 0.3339, 0.5001, 0.0132], ["C", 0.5013, 0.8329, 0.0136], ["C", 0.5009, 0.3366, 0.0122], ["C", 0.6679, 0.6642, 0.0135], ["C", 0.8339, 0.0036, 0.0136], ["C", 0.6675, 0.1688, 0.013], ["C", 0.8326, 0.4946, 0.0133], ["C", 0.0014, 0.8341, 0.0129], ["C", 0.0009, 0.3318, 0.0129], ["Si", 0.166, 0.6667, 0.0533], ["Si", 0.3338, 0.0001, 0.0533], ["Si", 0.1668, 0.1664, 0.0534], ["Si", 0.3338, 0.5, 0.0534], ["Si", 0.5001, 0.8332, 0.0537], ["Si", 0.5005, 0.3345, 0.053], ["Si", 0.6666, 0.6656, 0.0534], ["Si", 0.8337, 0.001, 0.0536], ["Si", 0.6669, 0.1674, 0.0532], ["Si", 0.833, 0.4987, 0.0534], ["Si", 0.0003, 0.8336, 0.0532], ["Si", 0.9999, 0.333, 0.0533], ["C", 0.1667, 0.5, 0.0669], ["C", 0.3333, 0.8333, 0.0669], ["C", 0.1667, 1.0, 0.0669], ["C", 0.3333, 0.3333, 0.0669], ["C", 0.5, 0.6667, 0.0669], ["C", 0.5, 0.1667, 0.0669], ["C", 0.6667, 0.5, 0.0669], ["C", 0.8333, 0.8333, 0.0669], ["C", 0.6667, 1.0, 0.0669], ["C", 0.8333, 0.3333, 0.0669], ["C", 0.0, 0.6667, 0.0669], ["C", 0.0, 0.1667, 0.0669], ["Si", 0.1667, 0.5, 0.1072], ["Si", 0.3333, 0.8333, 0.1072], ["Si", 0.1667, 1.0, 0.1072], ["Si", 0.3333, 0.3333, 0.1072], ["Si", 0.5, 0.6667, 0.1072], ["Si", 0.5, 0.1667, 0.1072], ["Si", 0.6667, 0.5, 0.1072], ["Si", 0.8333, 0.8333, 0.1072], ["Si", 0.6667, 1.0, 0.1072], ["Si", 0.8333, 0.3333, 0.1072], ["Si", 0.0, 0.6667, 0.1072], ["Si", 0.0, 0.1667, 0.1072], ["C", 0.1667, 0.6667, 0.1206], ["C", 0.3333, 0.0, 0.1206], ["C", 0.1667, 0.1667, 0.1206], ["C", 0.3333, 0.5, 0.1206], ["C", 0.5, 0.8333, 0.1206], ["C", 0.5, 0.3333, 0.1206], ["C", 0.6667, 0.6667, 0.1206], ["C", 0.8333, 0.0, 0.1206], ["C", 0.6667, 0.1667, 0.1206], ["C", 0.8333, 0.5, 0.1206], ["C", 0.0, 0.8333, 0.1206], ["C", 0.0, 0.3333, 0.1206], ["Si", 0.1667, 0.6667, 0.1607], ["Si", 0.3333, 0.0, 0.1607], ["Si", 0.1667, 0.1667, 0.1607], ["Si", 0.3333, 0.5, 0.1607], ["Si", 0.5, 0.8333, 0.1607], ["Si", 0.5, 0.3333, 0.1607], ["Si", 0.6667, 0.6667, 0.1607], ["Si", 0.8333, 0.0, 0.1607], ["Si", 0.6667, 0.1667, 0.1607], ["Si", 0.8333, 0.5, 0.1607], ["Si", 0.0, 0.8333, 0.1607], ["Si", 0.0, 0.3333, 0.1607], ["C", 1.0, 0.5, 0.174], ["C", 0.1667, 0.8333, 0.174], ["C", 0.0, 0.0, 0.174], ["C", 0.1667, 0.3333, 0.174], ["C", 0.3333, 0.6667, 0.174], ["C", 0.3333, 0.1667, 0.174], ["C", 0.5, 0.5, 0.174], ["C", 0.6667, 0.8333, 0.174], ["C", 0.5, 1.0, 0.174], ["C", 0.6667, 0.3333, 0.174], ["C", 0.8333, 0.6667, 0.174], ["C", 0.8333, 0.1667, 0.174], ["Si", 1.0, 0.5, 0.2143], ["Si", 0.1667, 0.8333, 0.2143], ["Si", 0.0, 0.0, 0.2143], ["Si", 0.1667, 0.3333, 0.2143], ["Si", 0.3333, 0.6667, 0.2143], ["Si", 0.3333, 0.1667, 0.2143], ["Si", 0.5, 0.5, 0.2143], ["Si", 0.6667, 0.8333, 0.2143], ["Si", 0.5, 1.0, 0.2143], ["Si", 0.6667, 0.3333, 0.2143], ["Si", 0.8333, 0.6667, 0.2143], ["Si", 0.8333, 0.1667, 0.2143], ["C", 0.1667, 0.6667, 0.2277], ["C", 0.3333, 0.0, 0.2277], ["C", 0.1667, 0.1667, 0.2277], ["C", 0.3333, 0.5, 0.2277], ["C", 0.5, 0.8333, 0.2277], ["C", 0.5, 0.3333, 0.2277], ["C", 0.6667, 0.6667, 0.2277], ["C", 0.8333, 0.0, 0.2277], ["C", 0.6667, 0.1667, 0.2277], ["C", 0.8333, 0.5, 0.2277], ["C", 0.0, 0.8333, 0.2277], ["C", 0.0, 0.3333, 0.2277], ["H", 0.1667, 0.6667, 0.2505], ["H", 0.3333, 0.0, 0.2505], ["H", 0.1667, 0.1667, 0.2505], ["H", 0.3333, 0.5, 0.2505], ["H", 0.5, 0.8333, 0.2505], ["H", 0.5, 0.3333, 0.2505], ["H", 0.6667, 0.6667, 0.2505], ["H", 0.8333, 0.0, 0.2505], ["H", 0.6667, 0.1667, 0.2505], ["H", 0.8333, 0.5, 0.2505], ["H", 0.0, 0.8333, 0.2505], ["H", 0.0, 0.3333, 0.2505], ["Er", 0.1199, 0.0173, 0.8767], ["Ga", 0.298, 0.2322, 0.8328], ["N", 0.0905, 0.6031, 0.7417], ["N", 0.5037, 0.5115, 0.621], ["Er", 0.3931, 0.9582, 0.9284], ["Ga", 0.0886, 0.8815, 0.7643], ["O", 0.1872, 0.5265, 0.912], ["N", 0.2802, 0.0267, 0.775], ["O", 0.9794, 0.642, 0.9093], ["Er", 0.1518, 0.4552, 0.6467], ["N", 0.4472, 0.624, 0.8584], ["Ga", 0.1568, 0.0116, 0.9501], ["O", 0.9892, 0.2744, 0.6692], ["N", 0.0003, 0.4927, 0.9618], ["N", 0.2841, 0.0569, 0.8443], ["Ga", 0.4411, 0.5479, 0.6984], ["O", 0.759, 0.414, 0.7633], ["O", 0.3318, 0.6639, 0.9652], ["Ga", 0.1623, 0.0084, 0.6368], ["O", 0.1199, 0.2082, 0.8536], ["Er", 0.5417, 0.7987, 0.8195], ["O", 0.085, 0.5273, 0.8596], ["O", 0.3092, 0.8134, 0.8881], ["O", 0.4595, 0.9656, 0.8141], ["O", 0.7577, 0.247, 0.8404], ["N", 0.176, 0.0726, 0.6741], ["O", 0.9527, 0.8055, 0.8619], ["O", 0.9081, 0.0271, 0.7111], ["O", 0.0085, 0.0064, 0.6167], ["Er", 0.2203, 0.4266, 0.8746], ["O", 0.1679, 0.3217, 0.616], ["O", 0.5057, 0.1396, 0.7344], ["O", 0.9991, 0.5102, 0.6195], ["N", 0.4041, 0.8567, 0.7213], ["Er", 0.6228, 0.889, 0.7069], ["N", 0.8387, 0.6468, 0.9638], ["N", 0.1521, 0.835, 0.6213], ["O", 0.6539, 0.3277, 0.9631], ["O", 0.5093, 0.7088, 0.6736], ["Ga", 0.5243, 0.4979, 0.8695], ["O", 0.5085, 0.1963, 0.677], ["O", 0.7829, 0.5528, 0.8231], ["Er", 0.601, 0.4378, 0.7951], ["O", 0.8251, 0.1708, 0.6181], ["N", 0.6788, 0.8324, 0.9654], ["Er", 0.5289, 0.129, 0.8575], ["O", 0.499, 0.3548, 0.8424], ["Ga", 0.8361, 0.8073, 0.9529], ["Ga", 0.4696, 0.7786, 0.8822], ["O", 0.5634, 0.4763, 0.6868], ["Ga", 0.2984, 0.8034, 0.639], ["Er", 0.9229, 0.4685, 0.8271], ["Er", 0.9697, 0.6478, 0.6523], ["O", 0.3702, 0.3694, 0.8942], ["O", 0.9223, 0.2676, 0.7371], ["Er", 0.9139, 0.0836, 0.7567], ["O", 0.1689, 0.3336, 0.9647], ["O", 0.3218, 0.3206, 0.7984], ["O", 0.6744, 0.5313, 0.8938], ["O", 0.6894, 0.0305, 0.672], ["Ga", 0.8476, 0.6976, 0.8928], ["N", 0.6533, 0.6999, 0.7228], ["O", 0.1517, 0.2014, 0.7483], ["Er", 0.1114, 0.2821, 0.7059], ["Ga", 0.2571, 0.6687, 0.7128], ["N", 0.0903, 0.7674, 0.7997], ["Ga", 0.743, 0.6519, 0.6943], ["Ga", 0.9974, 0.669, 0.7185], ["N", 0.6902, 0.8557, 0.6203], ["N", 0.9871, 0.0017, 0.9626], ["Ga", 0.159, 0.6562, 0.7804], ["O", 0.9069, 0.8753, 0.7725], ["N", 0.2921, 0.5169, 0.7236], ["Er", 0.8742, 0.0452, 0.6499], ["Er", 0.4762, 0.3333, 0.9318], ["O", 0.533, 0.8164, 0.9191], ["Ga", 0.5084, 0.6829, 0.9491], ["Er", 0.358, 0.5104, 0.7679], ["Er", 0.8677, 0.7788, 0.8171], ["O", 0.8248, 0.1762, 0.9635], ["O", 0.8776, 0.8046, 0.6698], ["Er", 0.3387, 0.0101, 0.7029], ["O", 0.8578, 0.1844, 0.9015], ["N", 0.0865, 0.8678, 0.724], ["Er", 0.4769, 0.9712, 0.7633], ["O", 0.8538, 0.8527, 0.9126], ["O", 0.334, 0.1649, 0.9649], ["Ga", 0.1686, 0.4902, 0.9501], ["O", 0.6567, 0.3387, 0.6194], ["O", 0.2384, 0.0419, 0.9145], ["N", 0.6008, 0.6481, 0.7916], ["N", 0.1789, 0.8466, 0.9612], ["Ga", 0.5502, 0.6888, 0.6366], ["O", 0.5947, 0.9564, 0.8644], ["O", 0.4717, 0.3768, 0.7519], ["Ga", 0.1345, 0.6457, 0.8906], ["Er", 0.6267, 0.3569, 0.7203], ["Ga", 0.0127, 0.6693, 0.9503], ["Er", 0.7761, 0.0056, 0.9317], ["Ga", 0.0143, 0.9449, 0.6969], ["O", 0.0408, 0.4526, 0.7907], ["Er", 0.64, 0.1599, 0.6457], ["O", 0.3251, 0.1573, 0.617], ["O", 0.4681, 0.9747, 0.6202], ["Ga", 0.9334, 0.4204, 0.7554], ["Ga", 0.6978, 0.7604, 0.7599], ["Ga", 0.309, 0.2052, 0.7646], ["O", 0.3309, 0.6675, 0.6186], ["Er", 0.4192, 0.3231, 0.652], ["O", 0.7832, 0.9292, 0.8265], ["O", 0.6719, 0.9348, 0.7591], ["N", 0.8463, 0.5474, 0.6954], ["O", 0.5578, 0.1781, 0.907], ["Er", 0.799, 0.3178, 0.9321], ["N", 0.4926, 0.5073, 0.9602], ["O", 0.2912, 0.4035, 0.6733], ["N", 0.1878, 0.695, 0.6722], ["Er", 0.8301, 0.1053, 0.8561], ["O", 0.5173, 0.0001, 0.9651], ["O", 0.3509, 0.7026, 0.7853], ["Ga", 0.2687, 0.9424, 0.8122]]}, "structure_after_r2scan": {"lattice_angstrom": [[9.228, 5.328, 0.0], [-9.228, 5.328, 0.0], [0.0, 0.0, 46.994]], "sites_fractional": [["Si", 0.0014, 0.5, 0.5851], ["Si", 0.1633, 0.8313, 0.5843], ["Si", 0.0003, 0.0038, 0.5824], ["Si", 0.1661, 0.3304, 0.5821], ["Si", 0.3343, 0.6648, 0.5828], ["Si", 0.3319, 0.1659, 0.5821], ["Si", 0.4993, 0.5002, 0.5852], ["Si", 0.6748, 0.8416, 0.5852], ["Si", 0.4923, 0.9924, 0.5842], ["Si", 0.6596, 0.3314, 0.5855], ["Si", 0.829, 0.6667, 0.5761], ["Si", 0.8326, 0.1682, 0.5839], ["C", 0.1659, 0.6664, 0.5707], ["C", 0.3298, 0.997, 0.57], ["C", 0.1667, 0.1652, 0.5685], ["C", 0.3334, 0.4996, 0.5697], ["C", 0.501, 0.8325, 0.5704], ["C", 0.4986, 0.3339, 0.5702], ["C", 0.6641, 0.6683, 0.5696], ["C", 0.8359, 0.0047, 0.5695], ["C", 0.6617, 0.1644, 0.5715], ["C", 0.8317, 0.4985, 0.5716], ["C", 0.9985, 0.8335, 0.5699], ["C", 0.9984, 0.3347, 0.5701], ["Si", 0.167, 0.6665, 0.5301], ["Si", 0.333, 0.999, 0.5298], ["Si", 0.1666, 0.1667, 0.5292], ["Si", 0.3336, 0.4999, 0.5298], ["Si", 0.5005, 0.8335, 0.5301], ["Si", 0.4994, 0.3333, 0.5301], ["Si", 0.6653, 0.667, 0.5292], ["Si", 0.8337, 0.0012, 0.5298], ["Si", 0.6647, 0.1655, 0.5305], ["Si", 0.8328, 0.4988, 0.5295], ["Si", 0.0003, 0.834, 0.5289], ["Si", 0.9999, 0.3338, 0.53], ["C", 0.1667, 0.5, 0.5163], ["C", 0.3333, 0.8333, 0.5163], ["C", 0.1667, 1.0, 0.5163], ["C", 0.3333, 0.3333, 0.5163], ["C", 0.5, 0.6667, 0.5163], ["C", 0.5, 0.1667, 0.5163], ["C", 0.6667, 0.5, 0.5163], ["C", 0.8333, 0.8333, 0.5163], ["C", 0.6667, 1.0, 0.5163], ["C", 0.8333, 0.3333, 0.5163], ["C", 0.0, 0.6667, 0.5163], ["C", 0.0, 0.1667, 0.5163], ["Si", 0.1667, 0.5, 0.476], ["Si", 0.3333, 0.8333, 0.476], ["Si", 0.1667, 1.0, 0.476], ["Si", 0.3333, 0.3333, 0.476], ["Si", 0.5, 0.6667, 0.476], ["Si", 0.5, 0.1667, 0.476], ["Si", 0.6667, 0.5, 0.476], ["Si", 0.8333, 0.8333, 0.476], ["Si", 0.6667, 1.0, 0.476], ["Si", 0.8333, 0.3333, 0.476], ["Si", 0.0, 0.6667, 0.476], ["Si", 0.0, 0.1667, 0.476], ["C", 0.1667, 0.6667, 0.4626], ["C", 0.3333, 0.0, 0.4626], ["C", 0.1667, 0.1667, 0.4626], ["C", 0.3333, 0.5, 0.4626], ["C", 0.5, 0.8333, 0.4626], ["C", 0.5, 0.3333, 0.4626], ["C", 0.6667, 0.6667, 0.4626], ["C", 0.8333, 0.0, 0.4626], ["C", 0.6667, 0.1667, 0.4626], ["C", 0.8333, 0.5, 0.4626], ["C", 0.0, 0.8333, 0.4626], ["C", 0.0, 0.3333, 0.4626], ["Si", 0.1667, 0.6667, 0.4224], ["Si", 0.3333, 0.0, 0.4224], ["Si", 0.1667, 0.1667, 0.4224], ["Si", 0.3333, 0.5, 0.4224], ["Si", 0.5, 0.8333, 0.4224], ["Si", 0.5, 0.3333, 0.4224], ["Si", 0.6667, 0.6667, 0.4224], ["Si", 0.8333, 0.0, 0.4224], ["Si", 0.6667, 0.1667, 0.4224], ["Si", 0.8333, 0.5, 0.4224], ["Si", 0.0, 0.8333, 0.4224], ["Si", 0.0, 0.3333, 0.4224], ["C", 1.0, 0.5, 0.4091], ["C", 0.1667, 0.8333, 0.4091], ["C", 0.0, 0.0, 0.4091], ["C", 0.1667, 0.3333, 0.4091], ["C", 0.3333, 0.6667, 0.4091], ["C", 0.3333, 0.1667, 0.4091], ["C", 0.5, 0.5, 0.4091], ["C", 0.6667, 0.8333, 0.4091], ["C", 0.5, 1.0, 0.4091], ["C", 0.6667, 0.3333, 0.4091], ["C", 0.8333, 0.6667, 0.4091], ["C", 0.8333, 0.1667, 0.4091], ["Si", 1.0, 0.5, 0.3688], ["Si", 0.1667, 0.8333, 0.3688], ["Si", 0.0, 0.0, 0.3688], ["Si", 0.1667, 0.3333, 0.3688], ["Si", 0.3333, 0.6667, 0.3688], ["Si", 0.3333, 0.1667, 0.3688], ["Si", 0.5, 0.5, 0.3688], ["Si", 0.6667, 0.8333, 0.3688], ["Si", 0.5, 1.0, 0.3688], ["Si", 0.6667, 0.3333, 0.3688], ["Si", 0.8333, 0.6667, 0.3688], ["Si", 0.8333, 0.1667, 0.3688], ["C", 0.1667, 0.6667, 0.3554], ["C", 0.3333, 0.0, 0.3554], ["C", 0.1667, 0.1667, 0.3554], ["C", 0.3333, 0.5, 0.3554], ["C", 0.5, 0.8333, 0.3554], ["C", 0.5, 0.3333, 0.3554], ["C", 0.6667, 0.6667, 0.3554], ["C", 0.8333, 0.0, 0.3554], ["C", 0.6667, 0.1667, 0.3554], ["C", 0.8333, 0.5, 0.3554], ["C", 0.0, 0.8333, 0.3554], ["C", 0.0, 0.3333, 0.3554], ["H", 0.1667, 0.6667, 0.3326], ["H", 0.3333, 0.0, 0.3326], ["H", 0.1667, 0.1667, 0.3326], ["H", 0.3333, 0.5, 0.3326], ["H", 0.5, 0.8333, 0.3326], ["H", 0.5, 0.3333, 0.3326], ["H", 0.6667, 0.6667, 0.3326], ["H", 0.8333, 0.0, 0.3326], ["H", 0.6667, 0.1667, 0.3326], ["H", 0.8333, 0.5, 0.3326], ["H", 0.0, 0.8333, 0.3326], ["H", 0.0, 0.3333, 0.3326], ["Si", 0.9979, 0.4946, 0.9997], ["Si", 0.1712, 0.8369, 0.9989], ["Si", 0.9976, 0.0012, 0.9999], ["Si", 0.168, 0.3308, 0.0], ["Si", 0.3333, 0.6664, 0.0011], ["Si", 0.3358, 0.1678, 0.0005], ["Si", 0.5003, 0.5033, 0.9975], ["Si", 0.6701, 0.8326, 0.0015], ["Si", 0.5041, 0.0002, 0.9994], ["Si", 0.6639, 0.332, 0.999], ["Si", 0.8339, 0.6597, 0.0006], ["Si", 0.8317, 0.1674, 0.9995], ["C", 0.1655, 0.6663, 0.0125], ["C", 0.3367, 0.0011, 0.0129], ["C", 0.1676, 0.1652, 0.0131], ["C", 0.3333, 0.4998, 0.0133], ["C", 0.5007, 0.8323, 0.0134], ["C", 0.5001, 0.3357, 0.0123], ["C", 0.6682, 0.6642, 0.0137], ["C", 0.8337, 0.0029, 0.0136], ["C", 0.6669, 0.1677, 0.0131], ["C", 0.8326, 0.4943, 0.0134], ["C", 0.0014, 0.8336, 0.013], ["C", 0.0004, 0.3309, 0.013], ["Si", 0.166, 0.6666, 0.0533], ["Si", 0.3337, 1.0, 0.0533], ["Si", 0.1666, 0.1662, 0.0535], ["Si", 0.3337, 0.4999, 0.0534], ["Si", 0.5, 0.833, 0.0536], ["Si", 0.5002, 0.3343, 0.053], ["Si", 0.6665, 0.6655, 0.0535], ["Si", 0.8336, 0.0008, 0.0537], ["Si", 0.6667, 0.167, 0.0533], ["Si", 0.833, 0.4985, 0.0535], ["Si", 0.0004, 0.8336, 0.0532], ["Si", 0.9997, 0.3329, 0.0534], ["C", 0.1667, 0.5, 0.0669], ["C", 0.3333, 0.8333, 0.0669], ["C", 0.1667, 1.0, 0.0669], ["C", 0.3333, 0.3333, 0.0669], ["C", 0.5, 0.6667, 0.0669], ["C", 0.5, 0.1667, 0.0669], ["C", 0.6667, 0.5, 0.0669], ["C", 0.8333, 0.8333, 0.0669], ["C", 0.6667, 1.0, 0.0669], ["C", 0.8333, 0.3333, 0.0669], ["C", 0.0, 0.6667, 0.0669], ["C", 0.0, 0.1667, 0.0669], ["Si", 0.1667, 0.5, 0.1072], ["Si", 0.3333, 0.8333, 0.1072], ["Si", 0.1667, 1.0, 0.1072], ["Si", 0.3333, 0.3333, 0.1072], ["Si", 0.5, 0.6667, 0.1072], ["Si", 0.5, 0.1667, 0.1072], ["Si", 0.6667, 0.5, 0.1072], ["Si", 0.8333, 0.8333, 0.1072], ["Si", 0.6667, 1.0, 0.1072], ["Si", 0.8333, 0.3333, 0.1072], ["Si", 0.0, 0.6667, 0.1072], ["Si", 0.0, 0.1667, 0.1072], ["C", 0.1667, 0.6667, 0.1206], ["C", 0.3333, 0.0, 0.1206], ["C", 0.1667, 0.1667, 0.1206], ["C", 0.3333, 0.5, 0.1206], ["C", 0.5, 0.8333, 0.1206], ["C", 0.5, 0.3333, 0.1206], ["C", 0.6667, 0.6667, 0.1206], ["C", 0.8333, 0.0, 0.1206], ["C", 0.6667, 0.1667, 0.1206], ["C", 0.8333, 0.5, 0.1206], ["C", 0.0, 0.8333, 0.1206], ["C", 0.0, 0.3333, 0.1206], ["Si", 0.1667, 0.6667, 0.1607], ["Si", 0.3333, 0.0, 0.1607], ["Si", 0.1667, 0.1667, 0.1607], ["Si", 0.3333, 0.5, 0.1607], ["Si", 0.5, 0.8333, 0.1607], ["Si", 0.5, 0.3333, 0.1607], ["Si", 0.6667, 0.6667, 0.1607], ["Si", 0.8333, 0.0, 0.1607], ["Si", 0.6667, 0.1667, 0.1607], ["Si", 0.8333, 0.5, 0.1607], ["Si", 0.0, 0.8333, 0.1607], ["Si", 0.0, 0.3333, 0.1607], ["C", 1.0, 0.5, 0.174], ["C", 0.1667, 0.8333, 0.174], ["C", 0.0, 0.0, 0.174], ["C", 0.1667, 0.3333, 0.174], ["C", 0.3333, 0.6667, 0.174], ["C", 0.3333, 0.1667, 0.174], ["C", 0.5, 0.5, 0.174], ["C", 0.6667, 0.8333, 0.174], ["C", 0.5, 1.0, 0.174], ["C", 0.6667, 0.3333, 0.174], ["C", 0.8333, 0.6667, 0.174], ["C", 0.8333, 0.1667, 0.174], ["Si", 1.0, 0.5, 0.2143], ["Si", 0.1667, 0.8333, 0.2143], ["Si", 0.0, 0.0, 0.2143], ["Si", 0.1667, 0.3333, 0.2143], ["Si", 0.3333, 0.6667, 0.2143], ["Si", 0.3333, 0.1667, 0.2143], ["Si", 0.5, 0.5, 0.2143], ["Si", 0.6667, 0.8333, 0.2143], ["Si", 0.5, 1.0, 0.2143], ["Si", 0.6667, 0.3333, 0.2143], ["Si", 0.8333, 0.6667, 0.2143], ["Si", 0.8333, 0.1667, 0.2143], ["C", 0.1667, 0.6667, 0.2277], ["C", 0.3333, 0.0, 0.2277], ["C", 0.1667, 0.1667, 0.2277], ["C", 0.3333, 0.5, 0.2277], ["C", 0.5, 0.8333, 0.2277], ["C", 0.5, 0.3333, 0.2277], ["C", 0.6667, 0.6667, 0.2277], ["C", 0.8333, 0.0, 0.2277], ["C", 0.6667, 0.1667, 0.2277], ["C", 0.8333, 0.5, 0.2277], ["C", 0.0, 0.8333, 0.2277], ["C", 0.0, 0.3333, 0.2277], ["H", 0.1667, 0.6667, 0.2505], ["H", 0.3333, 0.0, 0.2505], ["H", 0.1667, 0.1667, 0.2505], ["H", 0.3333, 0.5, 0.2505], ["H", 0.5, 0.8333, 0.2505], ["H", 0.5, 0.3333, 0.2505], ["H", 0.6667, 0.6667, 0.2505], ["H", 0.8333, 0.0, 0.2505], ["H", 0.6667, 0.1667, 0.2505], ["H", 0.8333, 0.5, 0.2505], ["H", 0.0, 0.8333, 0.2505], ["H", 0.0, 0.3333, 0.2505], ["Er", 0.1392, 0.0154, 0.874], ["Ga", 0.3188, 0.2303, 0.8318], ["N", 0.1017, 0.5953, 0.7428], ["N", 0.5088, 0.5086, 0.6209], ["Er", 0.3907, 0.9572, 0.9288], ["Ga", 0.1064, 0.8767, 0.7657], ["O", 0.1775, 0.5048, 0.9119], ["N", 0.2981, 0.0232, 0.7759], ["O", 0.9827, 0.6424, 0.9093], ["Er", 0.1669, 0.4551, 0.6468], ["N", 0.4485, 0.6245, 0.8596], ["Ga", 0.1558, 0.0101, 0.9494], ["O", 0.0053, 0.2753, 0.669], ["N", 0.9995, 0.4901, 0.9618], ["N", 0.3137, 0.0575, 0.844], ["Ga", 0.4527, 0.5424, 0.697], ["O", 0.7597, 0.399, 0.7609], ["O", 0.3307, 0.6614, 0.9648], ["Ga", 0.1675, 0.0062, 0.6366], ["O", 0.1538, 0.2115, 0.8534], ["Er", 0.5309, 0.7692, 0.8181], ["O", 0.0911, 0.5204, 0.8597], ["O", 0.3027, 0.8003, 0.8919], ["O", 0.4663, 0.9297, 0.8076], ["O", 0.7573, 0.2497, 0.8425], ["N", 0.1929, 0.0676, 0.6742], ["O", 0.9638, 0.8095, 0.8608], ["O", 0.9263, 0.0271, 0.708], ["O", 0.0123, 0.0057, 0.6172], ["Er", 0.2295, 0.4236, 0.8742], ["O", 0.1642, 0.3191, 0.6159], ["O", 0.5005, 0.1356, 0.7331], ["O", 0.0053, 0.5073, 0.6203], ["N", 0.418, 0.8529, 0.7217], ["Er", 0.6312, 0.8811, 0.7058], ["N", 0.8395, 0.6459, 0.964], ["N", 0.1533, 0.8303, 0.6215], ["O", 0.6546, 0.3281, 0.9638], ["O", 0.5202, 0.7061, 0.6735], ["Ga", 0.5313, 0.5041, 0.8711], ["O", 0.5188, 0.1903, 0.6764], ["O", 0.7932, 0.5525, 0.8212], ["Er", 0.6153, 0.4367, 0.7933], ["O", 0.8284, 0.1685, 0.6185], ["N", 0.6801, 0.8313, 0.9654], ["Er", 0.5456, 0.1669, 0.8636], ["O", 0.5129, 0.3612, 0.844], ["Ga", 0.836, 0.8047, 0.9527], ["Ga", 0.4682, 0.7828, 0.8823], ["O", 0.5776, 0.4732, 0.686], ["Ga", 0.3014, 0.8, 0.6386], ["Er", 0.9252, 0.4636, 0.8288], ["Er", 0.9825, 0.6431, 0.6535], ["O", 0.3821, 0.3781, 0.8964], ["O", 0.946, 0.2661, 0.7366], ["Er", 0.9338, 0.0764, 0.7523], ["O", 0.1678, 0.3302, 0.9652], ["O", 0.3512, 0.3174, 0.7969], ["O", 0.6878, 0.5394, 0.8926], ["O", 0.6993, 0.0295, 0.6722], ["Ga", 0.8592, 0.706, 0.8921], ["N", 0.6682, 0.6992, 0.7222], ["O", 0.1745, 0.2006, 0.7465], ["Er", 0.1298, 0.2799, 0.7046], ["Ga", 0.2688, 0.6645, 0.7139], ["N", 0.1073, 0.7635, 0.8003], ["Ga", 0.7585, 0.6471, 0.6947], ["Ga", 0.0117, 0.6649, 0.7194], ["N", 0.6978, 0.8558, 0.6205], ["N", 0.9865, 0.9993, 0.9625], ["Ga", 0.1635, 0.6384, 0.7823], ["O", 0.9237, 0.879, 0.774], ["N", 0.3036, 0.5104, 0.7221], ["Er", 0.8843, 0.0517, 0.6498], ["Er", 0.4774, 0.3348, 0.9341], ["O", 0.5423, 0.8188, 0.9186], ["Ga", 0.51, 0.684, 0.9488], ["Er", 0.373, 0.4942, 0.7652], ["Er", 0.8663, 0.7755, 0.8171], ["O", 0.8244, 0.173, 0.9639], ["O", 0.8947, 0.7949, 0.6697], ["Er", 0.3489, 0.0014, 0.7015], ["O", 0.8387, 0.1723, 0.9017], ["N", 0.1001, 0.8645, 0.7248], ["Er", 0.4991, 0.979, 0.7612], ["O", 0.8586, 0.8548, 0.9127], ["O", 0.3319, 0.164, 0.9648], ["Ga", 0.1674, 0.4856, 0.9504], ["O", 0.6516, 0.3288, 0.62], ["O", 0.2376, 0.0373, 0.9137], ["N", 0.6151, 0.6444, 0.7903], ["N", 0.1791, 0.8463, 0.961], ["Ga", 0.5609, 0.6872, 0.6363], ["O", 0.5739, 0.9686, 0.8661], ["O", 0.4903, 0.3755, 0.75], ["Ga", 0.1313, 0.6306, 0.8916], ["Er", 0.635, 0.35, 0.7188], ["Ga", 0.0125, 0.6669, 0.9502], ["Er", 0.7856, 0.0051, 0.9326], ["Ga", 0.0305, 0.9386, 0.6961], ["O", 0.0224, 0.4372, 0.792], ["Er", 0.6431, 0.1504, 0.645], ["O", 0.3272, 0.1581, 0.617], ["O", 0.4713, 0.9741, 0.6202], ["Ga", 0.9389, 0.4107, 0.7549], ["Ga", 0.7125, 0.7626, 0.7592], ["Ga", 0.3309, 0.1978, 0.7625], ["O", 0.3338, 0.6645, 0.6186], ["Er", 0.4381, 0.3214, 0.6509], ["O", 0.7663, 0.905, 0.831], ["O", 0.6925, 0.9394, 0.756], ["N", 0.8602, 0.5409, 0.6963], ["O", 0.5599, 0.1893, 0.9099], ["Er", 0.7958, 0.3102, 0.9341], ["N", 0.4946, 0.5094, 0.9608], ["O", 0.3043, 0.3964, 0.6717], ["N", 0.1985, 0.6955, 0.6729], ["Er", 0.7974, 0.0853, 0.8577], ["O", 0.5129, 0.9989, 0.9651], ["O", 0.3381, 0.6465, 0.7887], ["Ga", 0.2925, 0.9354, 0.8123]]}, "definitions": "The barrier for holes is the channel's valence edge less the insulator's, and that for electrons is the insulator's conduction edge less the channel's. By our own rule, the glass's valence edge passes over one filled level for every 20 anions, which in oxides usually puts it 0.2 to 0.7 eV under the highest, and with nitrogen can put it further. Its conduction edge passes over up to as many empty levels that are spread over fewer than ten atoms.", "run_times": ["r²SCAN and HSE06 on the channel's crystal in our DFT code (8 atoms): 8 s on 16 vCPUs (Intel Xeon).", "melt, quench and vibrations of the glass with PET-MAD, 6 runs (115 atoms): 1,894 to 1,980 s each on 4 vCPUs (AMD EPYC).", "r²SCAN relaxation of the glass in our DFT code, 6 runs (115 atoms): 188 to 830 s each on 16 vCPUs (AMD EPYC, Intel Xeon).", "levels of the glass in our DFT code, once with HSE06 and twice with dielectric-dependent PBE0, 6 runs (115 atoms): 333 to 628 s each on 16 vCPUs (AMD EPYC, Intel Xeon).", "melt and quench of the insulator on the channel with PET-MAD, 10 runs (289 atoms): 849 to 2,243 s each on 16 vCPUs (AMD EPYC, Intel Xeon).", "r²SCAN relaxation of the stack in our DFT code, 10 runs (385 atoms): 232 to 567 s each on 16 vCPUs (AMD EPYC, Intel Xeon)."]}